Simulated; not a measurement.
{"formula": "NaAg2IrCl8", "space_group": "P2/m", "property": "electric field gradients and quadrupole couplings", "method": {"name": "r²SCAN+rVV10", "program": "dft", "known_error": "These runs use the DFT code's usual PAW data, as the ground state did."}, "notes": ["The gradients are for atoms at rest. Vzz is the tensor's principal value of largest size. A coupling is the size of eQVzz/h, for the isotope's tabulated quadrupole moment Q (Stone, IAEA, INDC(NDS)-0833, 2021). A site's number counts its element's sites in the structure's order.", "Spin–orbit coupling is left out, which can move the gradients at and beside Ir. In our tests it moved some heavy elements' by next to nothing, and Bi's in Bi₂Se₃ by over half.", "The gradients are those of the magnetic state, whose order, uneven filling of the orbitals or slight distortion can give a site a gradient or an asymmetry that the structure's symmetry forbids. Where it makes a site's atoms differ, the largest is given. An NQR line leaves out the hyperfine field of that order, which would split it.", "The gradient at Ir depends on how its open d shell is filled, which spin–orbit coupling, left out here, can change. In our tests on four salts of Fe with nearly degenerate d orbitals, the splittings were mostly 1.6 to 3 times too large.", "The remaining notes are on the crystal's structure and ground state.", "Without a U, r²SCAN+rVV10 can turn an insulating oxide or halide with moments into a metal.", "The magnetic orders were compared without spin–orbit coupling, which is strong on Ir, and can change which is lowest.", "r²SCAN+rVV10 can give a metal moments that are too large, or that the real one lacks, and can choose the wrong order."], "caution": "The crystal's structure or ground state is in some doubt; see the notes after the results.", "values": {"sites": {"Na": {"Vzz_1e21_V_per_m2": 0.53, "asymmetry": 0.0, "isotope": "23Na", "quadrupole_coupling_size_MHz": 1.33, "highest_NQR_line_MHz": 0.665}, "Ag": {"Vzz_1e21_V_per_m2": -5.7, "asymmetry": 0.34}, "Ir": {"Vzz_1e21_V_per_m2": 7.47, "asymmetry": 0.1, "Vzz_axis": "at 29° to its shortest bond (to Cl)", "isotope": "191Ir", "quadrupole_coupling_size_MHz": 147, "highest_NQR_line_MHz": 73.8}, "Cl1": {"Vzz_1e21_V_per_m2": -11.2, "asymmetry": 0.05, "isotope": "35Cl", "quadrupole_coupling_size_MHz": 22.1, "highest_NQR_line_MHz": 11.1}, "Cl2": {"Vzz_1e21_V_per_m2": 13.9, "asymmetry": 0.54, "isotope": "35Cl", "quadrupole_coupling_size_MHz": 27.4, "highest_NQR_line_MHz": 14.4}, "Cl3": {"Vzz_1e21_V_per_m2": 19.9, "asymmetry": 0.18, "isotope": "35Cl", "quadrupole_coupling_size_MHz": 39.4, "highest_NQR_line_MHz": 19.8}}}, "structure": {"cell": {"a": 5.967, "b": 7.615, "c": 6.586, "beta": 113.12}, "sites": [["Na", "1a", 0, 0, 0], ["Ag", "2k", 0, 0.2395, 0.5], ["Ir", "1b", 0, 0.5, 0], ["Cl", "2m", 0.2601, 0, 0.7408], ["Cl", "2n", 0.2136, 0.5, 0.7718], ["Cl", "4o", 0.26, 0.2863, 0.2255]], "relaxed_in": "r²SCAN+rVV10", "starting_structure": "a calculated one from the Alexandria database"}, "ground_state": {"method": "r²SCAN+rVV10", "program": "dft", "energy_above_hull_meV_per_atom": 21, "magnetic_order": "ferromagnetic", "kind_of_order_is_decided_in_this_method": false}, "notes_on_the_results": {"notes": ["By Löwdin's projections in the DFT code, Ir's d orbitals hold 7.47 electrons, and dxy + dx²−y² − (dxz + dyz)/2 − dz² is +0.05, with z along the axis of Vzz. These counts move charge from anions to cations, so they compare only between sites with like neighbours, and to about 0.03 electron. A positive imbalance makes Vzz more positive, but uneven p orbitals, which aren't counted, often outweigh it.", "The gradient at Ir is less sure than the known error says.", "At Na, Ag, Cl1, Cl2 and Cl3, a coarser mesh of k-points may change the gradient by up to a quarter, or by 0.04 × 10²¹ V/m² where it is small.", "The remaining notes are on the crystal's structure and ground state.", "The magnetic order is undecided, since the lowest states are too close to rank with confidence."]}, "run_times": {"this_property": ["r²SCAN+rVV10 single point with electric field gradients (12 atoms, 720 k-points, spin-polarised): 79 s on 16 vCPUs (Intel Xeon).", "r²SCAN+rVV10 single point with electric field gradients on a coarser k-mesh as a check (12 atoms, 350 k-points, spin-polarised): 40 s on 16 vCPUs (Intel Xeon).", "r²SCAN+rVV10 single point (12 atoms, 384 k-points, spin-polarised): 89 s on 16 vCPUs (Intel Xeon).", "Together these used 55 vCPU-minutes."]}}